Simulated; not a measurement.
{"formula": "CdCO3", "space_group": "R-3c", "property": "relaxed structure and ground state", "method": {"name": "vdW-DF2", "program": "VASP 6.6.1", "in_general": "The crystal is relaxed with density functional theory in VASP, a plane-wave PAW code, using vdW-DF2, a nonlocal van der Waals functional, with spin. DFT starts from a learned potential's guess (PET-MAD or PET-OMat) where that lies near the starting structure, and from the starting structure too where the guess goes far. A few collinear magnetic orders are tried wherever a moment survives, and the relaxation keeps the starting symmetry unless such an order lowers it. All this is at 0 K, for perfectly ordered crystals, without zero-point energy, spin–orbit coupling or a Hubbard U. VASP gives the energies, forces and stresses, and our own optimiser moves the atoms and the cell, with the stress corrected for the finite cutoff."}, "values": {"volume_Å3_per_atom": 12.38, "density_g_per_cm3": 4.62, "formation_energy_eV_per_atom": -1.461, "band_gap_eV": 2.41, "least_direct_gap_eV": 3.33, "magnetic_order": "none"}, "structure": {"cell": {"a": 5.067, "c": 16.705}, "sites": [["Cd", "6b", 0, 0, 0], ["C", "6a", 0, 0, 0.25], ["O", "18e", 0.2573, 0, 0.25]], "relaxed_in": "vdW-DF2", "starting_structure": "a measured one from the Crystallography Open Database", "before_relaxation": {"space_group": "R-3c", "cell": {"a": 4.92, "c": 16.298}, "sites": [["Cd", "6b", 0, 0, 0], ["C", "6a", 0, 0, 0.25], ["O", "18e", 0.2614, 0, 0.25]]}}, "measured": ["Measured at an unlisted temperature: a = 4.920 Å and c = 16.298 Å (American Mineralogist 46, 1283, 1961; COD 9000100). The relaxed volume is 8.7% larger. In the measured cell, the relaxed fractional coordinates put every atom within 0.02 Å of its measured place."], "notes_on_the_results": {"notes": ["Relaxed CdCO₃: space group R-3c, 10 atoms in the primitive cell, 12.38 Å³ per atom, 4.62 g/cm³", "Neighbours: Cd has 6 O at 2.36 Å [CdO₆ octahedron]. C has 3 O at 1.30 Å. O has 1 C at 1.30 Å and 2 Cd at 2.36 Å.", "Formation energy: −1.461 eV per atom, from hcp Cd (space group P6_3/mmc), graphite (space group P6_3/mmc) and O₂ molecules.", "Magnetism: no moments survive from a start with parallel spins.", "Band gap (vdW-DF2): 2.41 eV, indirect, from the zone-boundary point k = (0, 0.5, 1) to Γ. The least direct gap is 3.33 eV, at a point near k = (0.06, 0.04, 0). Here k is in the reciprocal axes of the conventional cell."]}, "run_times": {"this_calculation": ["VASP, vdW-DF2 single point, 2 runs (10 atoms): 59 s (196 k-points) and 2.9 min (50 k-points, spin-polarised, light settings) on 16 vCPUs (AMD EPYC).", "The learned potential PET-OMat, finite-difference Hessian to precondition DFT's relaxation (10 atoms): 4 s on 4 vCPUs (AMD EPYC).", "VASP, vdW-DF2 relaxation (10 atoms, 50 k-points, 4 steps): 82 s on 16 vCPUs (AMD EPYC).", "VASP, vdW-DF2 single point with band energies (10 atoms, 108 k-points, bands at 111 k-points): 7.3 min on 16 vCPUs (AMD EPYC).", "Together these used 3.3 vCPU-hours."]}}